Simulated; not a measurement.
{"formula": "Sc4GaSiN2", "space_group": "P-6m2", "property": "optical response and colour of a metal", "method": {"name": "r²SCAN", "program": "dft", "known_error": "In our tests on 21 metals, its reflectance near 633 nm missed the measured one by 4 percentage points in the median, but by 19 to 28 in copper, TiN and AuAl₂, and in an earlier test by 38 in VN."}, "notes": ["The spectrum is that of independent particles, without local fields or spin–orbit coupling. The free electrons' damping isn't calculated, but taken as 0.1 eV. The transitions between bands are smeared by 0.1 eV, and their lifetimes, which would smooth peaks and dips, are left out.", "The lowest plasmon is taken as the first energy at which ε₁ rises through zero with an ε₂ under 2, or under 5 if that zero is sharp. The strongest peak of energy loss can lie far higher. Over 8 eV ε₁ often grazes zero, so the plasmon can be many eV wide, and another zero could have counted. Its energy hasn't been tested against measurement."], "values": {"unscreened_plasma_energy_of_free_electrons_eV": 3.93, "least_unscreened_plasma_energy_over_polarisations_eV": 1.26, "polarisation_of_plasmon_and_onset": "across c", "lowest_plasmon_eV": 13.8, "interband_onset_eV": null, "reflectance_percent": {"450 nm": 48, "550 nm": 53, "633 nm": 53, "650 nm": 53}, "permittivity_at_633_nm": {"ε1": -1.1, "ε2": 12}, "interband_ε2": {"0.5 eV": 25, "0.75 eV": 18, "1 eV": 22, "1.25 eV": 44, "1.5 eV": 20, "2 eV": 12, "3 eV": 8.8, "5 eV": 8.5}, "plasmonic_quality_−ε1/ε2_at_633_nm": 0.09, "colour_CIELAB": {"L*": 77, "a*": 0, "b*": 5, "C*": 5}, "sunlight_absorbed_by_an_opaque_piece_percent": 45, "daylight_through_a_10_nm_film_percent": 31, "width_of_hyperbolic_range_eV": 0.16, "absorption_of_a_small_sphere_in_water_um2_per_um3": {"400 to 700 nm": 22, "700 to 1350 nm": 4.8}, "mean_interband_ε2_from_800_to_2500_nm": 26}, "structure": {"cell": {"a": 3.22, "c": 13.701}, "sites": [["Sc", "2g", 0, 0, 0.3453], ["Sc", "2h", "1/3", "2/3", 0.1659], ["Ga", "1a", 0, 0, 0], ["Si", "1d", "1/3", "2/3", 0.5], ["N", "2i", "2/3", "1/3", 0.2551]], "relaxed_in": "r²SCAN", "starting_structure": "a calculated one from the Open Quantum Materials Database"}, "ground_state": {"method": "r²SCAN", "program": "dft", "energy_above_hull_meV_per_atom": 137, "magnetic_order": "none"}, "notes_on_the_results": {"notes": ["A reflectance is a flat surface's at normal incidence, and the colour is that of its mirror reflection in daylight. They and ε are means over polarisations. The film is free-standing, and the sunlight is AM1.5G. The sphere is far smaller than the wavelength, and a value for a range is a mean over photon energy.", "The crystal is so anisotropic that the film is calculated from the whole tensor of ε, and not from its mean. The film's value is the daylight that passes through flat grains which are much wider than the wavelength, averaged over all their orientations, for unpolarised light that falls face on. A single crystal 10 nm thick would pass 30 to 36%, depending on its orientation. A film whose grains are far smaller than its thickness would pass 32%, by Bruggeman's effective medium. We haven't tested either model of the grains against a measured film, and grains of a size between them can give a value outside both.", "The free electrons' plasma energy is 3.93 eV (4.7 across c and 1.3 along c). The plasmon is given for light polarised across c, where the crystal conducts best. That polarisation's ε₁ first rises through zero at 0.85 eV, but with an ε₂ of 17 that is too damped to count as a plasmon. The lowest zero that is sharp, or has little loss, is the plasmon at 13.80 eV.", "Up to 8 eV, the mean ε₂ of the transitions between bands has local peaks of 44 at 1.2 eV and 9.2 at 5.2 eV. For light polarised across c, the ε₂ of the transitions between bands is already over 1 at 0.3 eV, the lowest energy that is looked at, so no onset is given. A clear window, in which it stays under 1 just above the plasmon, is looked for only where the plasmon lies under 5 eV.", "At 633 nm, by axis, ε is −7.7 + 14i across c and 12 + 7.8i along c. Depending on the polarisation, it reflects 61% across c and 36% along c, a contrast of 25 points.", "Between 0.5 and 5 eV, a small sphere of it in water absorbs with its most prominent peak at 3.22 eV, where its cross-section for each volume is 42 μm² per μm³ and ε is −1.1 + 6.2i for the polarisation that absorbs most. The sphere's plasmon needs ε₁ near −3.5 and a small ε₂.", "From 0.46 eV to 0.62 eV the crystal is hyperbolic: ε₁ is negative for one polarisation and positive for another, and in both larger in size than ε₂. The loss matters least at 0.58 eV, where ε is −42 + 37i across c and 22 + 20i along c. Its lower end is set by the positive ε₁, and just beyond it ε is 16 + 17i along c. Its upper end is set by the positive ε₁, and just beyond it ε is 22 + 22i along c."]}, "run_times": {"this_property": ["r²SCAN single point with independent-particle optics (8 atoms, 784 k-points, 95 bands, k·p interpolation between the k-points): 59 s on 4 vCPUs (AMD EPYC)."]}}